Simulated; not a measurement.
{"formula": "OsGe2", "space_group": "C2/m", "property": "relaxed structure and ground state", "method": {"name": "HSEsol", "program": "dft", "in_general": "The crystal is relaxed with density functional theory in a plane-wave PAW code, using HSEsol, a hybrid of PBEsol with a quarter of exact exchange at short range, with spin. DFT starts from a learned potential's guess (PET-MAD or PET-OMat) where that lies near the starting structure, and from the starting structure too where the guess goes far. A few collinear magnetic orders are tried wherever a moment survives, and the relaxation keeps the starting symmetry unless such an order lowers it. All this is at 0 K, for perfectly ordered crystals, without zero-point energy, spin–orbit coupling, a Hubbard U or long-range dispersion forces. Here r²SCAN relaxes each crystal first and searches its magnetic orders. HSEsol then relaxes it again on a coarser k-mesh, and its energy is corrected to the usual mesh by the change that r²SCAN shows between the two. In HSE06, where we tested it, that leaves an error of about 2 meV per atom in an insulator, and up to 20 in a metal. Where both functionals give a crystal no moments and a gap of over 0.15 eV, and r²SCAN shows that the coarser mesh displaces its structure, that is corrected in the same way.", "caveats": ["HSEsol keeps HSE06's screening length, which HSE06's authors chose partly by its agreement with 13 solids' measured band gaps, and this crystal may have been among them."]}, "values": {"volume_Å3_per_atom": 15.18, "density_g_per_cm3": 12.23, "formation_energy_eV_per_atom": -0.198, "band_gap_eV": 0.2, "least_direct_gap_eV": 0.85, "magnetic_order": "none"}, "structure": {"cell": {"a": 8.932, "b": 3.059, "c": 7.64, "beta": 119.22}, "sites": [["Os", "4i", 0.1546, 0, 0.2008], ["Ge", "4i", 0.1431, 0, 0.5312], ["Ge", "4i", 0.3993, 0, 0.1111]], "relaxed_in": "HSEsol", "starting_structure": "a calculated one from the Materials Project", "before_relaxation": {"space_group": "C2/m", "cell": {"a": 9.001, "b": 3.114, "c": 7.716, "beta": 119.21}, "sites": [["Os", "4i", 0.1547, 0, 0.2014], ["Ge", "4i", 0.1439, 0, 0.532], ["Ge", "4i", 0.3987, 0, 0.1086]]}}, "notes_on_the_results": {"notes": ["Relaxed OsGe₂: space group C2/m, 6 atoms in the primitive cell, 15.18 Å³ per atom, 12.23 g/cm³", "Neighbours: Os has 8 Ge at 2.49 to 2.67 Å and 3 Os (1 at 2.96 and 2 at 3.06 Å). Ge1 has 3 Ge (1 at 2.36 and 2 at 2.67 Å) and 3 Os (2 at 2.49 and 1 at 2.58 Å). Ge2 has 5 Os (2 at 2.55, 1 at 2.59 and 2 at 2.67 Å) and 5 Ge (2 at 2.81, 1 at 3.02 and 2 at 3.06 Å).", "Formation energy: −0.198 eV per atom, from hcp Os (space group P6_3/mmc) and Ge (space group Fd-3m).", "Magnetism: no moments. No lower state with moments came from a search in r²SCAN, or from a start with high spins in HSEsol.", "r²SCAN had relaxed the crystal to 15.70 Å³ per atom.", "Band gap (HSEsol): 0.20 eV, indirect, from a point near k = (0, 0.46, 0) to a point near k = (0.91, 0.25, −0.03). The least direct gap is 0.85 eV, at a point near k = (0.37, 0.33, 0.02). Here k is in the reciprocal axes of the conventional cell. On this structure r²SCAN has no gap."]}, "run_times": {"this_calculation": ["r²SCAN single point, 7 runs (6 atoms): from 3 s (135 k-points) to 24 s (1,080 k-points) on 4 vCPUs (AMD EPYC), summing to 89 s.", "r²SCAN relaxation (6 atoms, 450 k-points, 6 steps): 8 s on 16 vCPUs (AMD EPYC).", "HSEsol single point, 3 runs (6 atoms, 135 k-points): from 61 s (spin-polarised) to 79 s on 16 vCPUs (AMD EPYC), summing to 3.4 min.", "HSEsol relaxation (6 atoms, 135 k-points, 6 steps): 3.1 min on 16 vCPUs (Intel Xeon).", "r²SCAN single point with band energies, 2 runs (6 atoms, 525 k-points): 9 s (bands at 637 k-points) and 14 s (bands at 2,243 k-points) on 16 vCPUs.", "r²SCAN single point with band energies, 2 runs (6 atoms, 525 k-points): 7 s (bands at 23 k-points) and 7 s (bands at 15 k-points) on 4 vCPUs (AMD EPYC).", "HSEsol single point with band energies, 4 runs (6 atoms, 180 k-points): from 91 s (bands at 6 k-points) to 2.5 min (bands at 16 k-points) on 16 vCPUs, summing to 9.0 min.", "Together these used 4.4 vCPU-hours."]}}